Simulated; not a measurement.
{"formula": "Rb4Np3S10", "space_group": "I4/mmm", "property": "Bader charges", "method": {"name": "r²SCAN+rVV10, with Bader's analysis of the density", "program": "our DFT code", "known_error": "In our tests on over 100 crystals, our DFT code's and VASP's mean charges of an element differed by 0.01 e in the median, and by about 0.3 e at most, in perchlorates, where our DFT code's match a calculation with all the electrons."}, "notes": ["Sites are numbered by element in the order of the structure's list, and are given only where an element's atoms differ by 0.05 e or more.", "A Bader charge is not an oxidation state: in a salt it's usually smaller, and in an alloy it also counts how the atoms share the space.", "Our own script averages the atoms' charges, and gives any maximum of the density on a bond between two like atoms of a non-metal or metalloid to those atoms.", "Electrons between the atoms, as in an electride, count as an atom's unless the density has a maximum there.", "The values leave out spin–orbit coupling.", "The remaining notes are on the crystal's structure and ground state.", "A partly filled 5f shell has several states in r²SCAN, and a calculation can end in one that is up to 0.1 eV per atom above the lowest, with another gap and another ranking of the magnetic orders.", "The ground state's moments on neptunium are the spins alone, without the orbital moments that spin–orbit coupling brings. The real moments on neptunium, and their order, may be quite different, or they may vanish.", "r²SCAN puts the filled 5f levels of neptunium too high and the empty ones too low, which can close a gap, and then makes its magnetic order unreliable.", "r²SCAN+rVV10 can give a metal moments that are too large, or that the real one lacks, and can choose the wrong order."], "caution": "The crystal's structure or ground state is in some doubt; see the notes after the results.", "structure": {"cell": {"a": 5.163, "c": 36.883}, "sites": [["Rb", "4e", 0, 0, 0.2971], ["Rb", "4e", 0, 0, 0.4301], ["Np", "2a", 0, 0, 0], ["Np", "4e", 0, 0, 0.1402], ["S", "4c", 0, 0.5, 0], ["S", "4e", 0, 0, 0.0721], ["S", "4e", 0, 0, 0.2064], ["S", "8g", 0, 0.5, 0.139]], "relaxed_in": "r²SCAN+rVV10", "starting_structure": "a calculated one from the Alexandria database"}, "values": {"mean_charges_e": {"Rb": 0.84, "Np": 2.0, "S": -0.94}, "charges_of_unlike_sites_e": {"S1": -0.99, "S2": -0.93, "S3": -0.91, "S4": -0.93}, "mean_basin_volumes_Å3": {"Rb": 28.2, "Np": 17.7, "S": 32.0}}, "ground_state": {"method": "r²SCAN+rVV10", "program": "our DFT code", "energy_above_hull_meV_per_atom": 120, "magnetic_order": "ferromagnetic", "kind_of_order_is_decided_in_this_method": false}, "notes_on_the_results": {"notes": ["The remaining notes are on the crystal's structure and ground state.", "The magnetic order is undecided, since an order that lay near or below parallel spins in rougher runs has no final run on this structure."]}, "run_times": {"this_property": ["Our DFT code, r²SCAN+rVV10 single point with Bader charges (34 atoms, 96 k-points, spin-polarised): 14 min on 16 vCPUs (Intel Xeon)."]}}